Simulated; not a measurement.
{"formula": "AgInO2", "space_group": "R-3m", "property": "point defect", "of": {"defect": "In on Ag's site"}, "method": {"name": "HSE06 supercell at one k-point, with the atoms held where r²SCAN left them after a search in PBEsol, and corrected for its size", "program": "VASP 6.6.1, with our DFT code for the band gap and the permittivities, and pydefect 0.10.1 for the correction", "known_error": "This sort of defect wasn't checked systematically, but donors' levels deeper than 0.1 eV were 0.3 eV from measured ones on average, and anion vacancies' 0.5 eV."}, "notes": ["Charges from +2 to 0 were calculated, in a supercell of 64 atoms whose images lie 9.9 Å apart. There, at one k-point, VASP relaxed six defect structures with PBEsol, and then, with r²SCAN, the best at each charge that the defect held. A relaxation stops, often at its first step in the second functional, once it is predicted to gain under 4 meV more in the first or 8 meV in the second, and that gain is counted. One that runs out of steps may have up to 50 meV left. The size correction (after Kumagai and Oba) uses a static permittivity of 7.4 to 9.0 by axis.", "The remaining notes are on the crystal's structure and ground state.", "r²SCAN puts Cu's and Ag's filled d levels too high, so such a compound's gap is typically 0.8 to 1.5 eV too narrow, and can close."], "caution": "Some of these results are doubtful; see the notes after them.", "values": {"host_band_gap_eV": 1.62, "stable_charges": [2, 1, 0], "further_charges_may_be_stable": true, "transition_levels": [{"charges": "+2/+1", "above_valence_band_eV": 0.5, "below_conduction_band_eV": 1.11}, {"charges": "+1/0", "above_valence_band_eV": 1.12, "below_conduction_band_eV": 0.5}]}, "structure": {"cell": {"a": 3.284, "c": 18.951}, "sites": [["Ag", "3a", 0, 0, 0], ["In", "3b", 0, 0, 0.5], ["O", "6c", 0, 0, 0.11]], "relaxed_in": "r²SCAN", "starting_structure": "a measured one from the Crystallography Open Database"}, "ground_state": {"method": "r²SCAN", "program": "our DFT code", "energy_above_hull_meV_per_atom": 0, "magnetic_order": "none"}, "notes_on_the_results": {"notes": ["VASP then ran HSE06 on three of the defect's structures and on the perfect cell, with the atoms held. Those are the states that were stable in r²SCAN or might become so, and the hybrid hasn't tested any other charge. The valence-band top is the perfect cell's highest level, moved by r²SCAN's step from its k-point to the true top, and the gap of 1.6 eV is HSE06's by our DFT code.", "As the Fermi level rises through the gap, the defect's charge goes from +2 to +1, then 0. (+2/+1) lies 0.50 eV above the valence-band top and 1.11 eV below the conduction-band bottom. (+1/0) lies 1.12 eV above the valence-band top and 0.50 eV below the conduction-band bottom. No negative state was found to be stable in the gap.", "Counting from the valence-band top, the study from r²SCAN's energies, in the same gap, has (+2/+1) at 0.65 eV; (+1/0) at 1.19 eV.", "At a charge of +2, it has 2 O at 2.04 Å, where Ag had 2 O at 2.08 Å, and lies 0.7 Å off the site. At a charge of +1, with one unpaired electron and 47% of the atoms' spin on one In and two O, it has 2 O at 2.12 Å, where Ag had 2 O at 2.08 Å, and lies 0.7 Å off the site. At a charge of 0, it has 2 O at 2.19 Å, where Ag had 2 O at 2.08 Å, and lies 0.7 Å off the site.", "No run was made at a negative charge, since the search stops where PBEsol shows no level of the defect's own for more electrons, so such a state isn't ruled out.", "Places off the site weren't searched at a charge of +2, and so small an ion may lie lower at one. Only the nearest neighbours are listed, so longer bonds may be left out."]}, "run_times": {"this_property": ["Our DFT code, r²SCAN single point (4 atoms, 196 k-points): 3 s on 4 vCPUs (AMD EPYC).", "Our DFT code, HSE06 single point with band energies (4 atoms, 256 k-points, bands at 3 k-points): 82 s on 16 vCPUs (Intel Xeon).", "Our DFT code, r²SCAN single point with band energies (4 atoms, 432 k-points, bands at 4 k-points): 4 s on 4 vCPUs (Intel Xeon).", "Our DFT code, r²SCAN DFPT Γ-point phonons, permittivity and Born charges with their ground state (4 atoms, 256 k-points, 256-point k-mesh for the field's response in a reduced basis): 5.4 min on 4 vCPUs (Intel Xeon).", "pydefect, finite-size charge corrections, 7 runs: 2 s each on 4 vCPUs (AMD EPYC), summing to 14 s.", "Its runs, timed or not, include those on the perfect crystal, and the semilocal search for the defect's structures."]}}